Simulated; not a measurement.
{"formula": "LiCdI3", "space_group": "C2/m", "property": "relaxed structure and formation energy", "method": {"name": "r²SCAN+rVV10", "program": "our DFT code", "known_error": "On layered crystals in our tests, it missed measured formation enthalpies by 0.08 eV per atom and volumes by 1.9% on average. Its competing phases and elements may have used any of our builds. Put on one zero, their energies agreed within 0.13 meV per atom in nine of ten, but about one magnetic run in fifty ended in another state."}, "notes": ["The values with spin–orbit coupling rest on a further run, with no atom moved. All the others leave it out. In our tests on six compounds, our DFT code and VASP differed by 0.01 eV per atom on average in the coupling's effect on the formation energy.", "The hull is built from a list of measured and predicted phases of these elements, in the same method. Most of those were relaxed by a learned potential and then loosely by DFT, which in a few left the potential's cell as it was.", "A label such as I1 counts that element's sites, in the structure's order.", "The formation energy is relative to bcc Li, hcp Cd and solid I₂.", "Our list of phases has no other structure of this formula, so none was compared.", "The gap of a halide in r²SCAN+rVV10 is typically 25 to 35% too narrow, by our tests.", "With spin–orbit coupling a gap in r²SCAN+rVV10 is usually too narrow, so it needn't be nearer the real one than the gap without."], "values": {"formation_energy_eV_per_atom": -0.93, "energy_above_hull_meV_per_atom": 42, "cohesive_energy_eV_per_atom": 2.39, "band_gap_eV": 2.99, "gap_is_direct": true, "least_direct_gap_eV": 2.99, "density_g_per_cm3": 4.54, "volume_Å3_per_atom": 36.6, "magnetic_order": "none", "formation_energy_with_spin_orbit_eV_per_atom": -0.916, "band_gap_with_spin_orbit_eV": 2.76, "least_direct_gap_with_spin_orbit_eV": 2.76, "dimensions_of_bonding": 2, "is_polar": false, "nearest_neighbours_Å": {"Cd–I": 2.78, "Li–I": 2.85}, "neighbours": {"Li": "5 I (1 at 2.85, 2 at 2.86 and 2 at 3.05 Å) [LiI₅ square pyramid]", "Cd": "4 I (1 at 2.78, 2 at 2.79 and 1 at 2.83 Å) [CdI₄ tetrahedron, angles 101 to 113°]", "I1": "2 Cd at 2.79 Å (101° apart)", "I2": "1 Cd at 2.83 Å and 3 Li (1 at 2.85 and 2 at 3.05 Å)", "I3": "1 Cd at 2.78 Å and 2 Li at 2.86 Å"}, "lowest_mixture_of_other_formulas": [{"formula": "CdI2", "space_group": "P6_3mc", "share_of_atoms": 0.6, "formation_energy_eV_per_atom": -0.71, "structure_is_from": "the Materials Project"}, {"formula": "LiI", "space_group": "Fm-3m", "share_of_atoms": 0.4, "formation_energy_eV_per_atom": -1.365, "structure_is_from": "the Materials Project"}], "energy_above_that_mixture_meV_per_atom": 42}, "structure": {"cell": {"a": 14.451, "b": 4.304, "c": 11.798, "beta": 93.95}, "sites": [["Li", "4i", 0.1571, 0, 0.3983], ["Cd", "4i", 0.4292, 0, 0.2041], ["I", "4i", 0.1355, 0, 0.93], ["I", "4i", 0.3546, 0, 0.4196], ["I", "4i", 0.3787, 0, 0.7578]], "relaxed_in": "r²SCAN+rVV10", "before_relaxation": {"source": "a calculated one from the Alexandria database", "space_group": "C2/m", "cell": {"a": 15.042, "b": 4.379, "c": 12.451, "beta": 93.94}, "sites": [["Li", "4i", 0.1587, 0, 0.4004], ["Cd", "4i", 0.4275, 0, 0.2194], ["I", "4i", 0.1345, 0, 0.909], ["I", "4i", 0.3486, 0, 0.4223], ["I", "4i", 0.3859, 0, 0.744]]}}, "notes_on_the_results": {"notes": ["DFT reaches this structure both by itself and after a learned potential has taken the relaxation's first steps. No distortion of lower symmetry was looked for, except any that an order of spins or orbitals brings, so the crystal may be unstable against one.", "Through its 5 I, Li shares edges with 4 Li, and corners with 5 Cd. Through its 4 I, Cd shares corners with 5 Li and 2 Cd (Cd–I–Cd 101°).", "The strongest bonds, judged by their lengths, form layers, and the shortest contact between those is I–I at 4.19 Å.", "No moments survive from a start with parallel spins.", "The band gap is direct, at Γ. The valence bands are as high at a point near k = (0, 0.15, 0), to within 0.01 eV. Here k is in the reciprocal axes of the conventional cell."]}, "run_times": {"relaxation_and_ground_state": ["The learned potential PET-MAD, first guess at the structure, which DFT may not use (10 atoms): 12 s on 4 vCPUs (Intel Xeon).", "Our DFT code, r²SCAN+rVV10 single point, 3 runs (10 atoms): from 14 s (25 k-points) to 33 s (24 k-points, spin-polarised) on 4 vCPUs (Intel Xeon), summing to 75 s.", "Our DFT code, r²SCAN+rVV10 relaxation, 4 runs (10 atoms): from 9 s (25 k-points, 5 steps) to 21 s (24 k-points, 7 steps) on 16 vCPUs (Intel Xeon), summing to 50 s.", "Our DFT code, r²SCAN+rVV10 single point with band energies (10 atoms, 24 k-points, bands at 62 k-points): 22 s on 16 vCPUs (Intel Xeon).", "Our DFT code, r²SCAN+rVV10 single point with band energies (10 atoms, 24 k-points, bands at 14 k-points): 17 s on 4 vCPUs (Intel Xeon).", "Our DFT code, r²SCAN+rVV10+SOC single point with band energies, 2 runs (10 atoms, 25 k-points): 22 s (with a search for the band edges over many further k-points) and 23 s (bands at 9 k-points) on 16 vCPUs (Intel Xeon).", "Together these used 38 vCPU-minutes."]}}